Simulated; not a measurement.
{"fragment": "CH3CHCH", "formula": "C3H5", "face": "NbSi₂(10-12)", "about": "Part of a network of reactions for the thermal atomic layer deposition of NbSi2 on itself. The slab was cut from the crystal at rev-vdW-DF2's lattice (a = 4.810, c = 6.607 Å), and is 7.6 Å thick, with its lowest 52% of atoms held and Si outermost. In rev-vdW-DF2 it had the lowest surface energy, by only 1 to 3%, of 24 endings of 6 low-index faces that aren't polar, each in its smallest cell, at chemical potentials midway between those of the film's equilibria with its two neighbouring solids. In rev-vdW-DF2's tests of this slab with Cl, CO and an adatom, a finer k-mesh than the energies' moved an energy of adsorption by up to 0.006 eV (0.5%), a wider cell (where the site was the same) by 0.01 eV (1.0%), and more held layers by 0.03 eV (2.5%), where the percentages are of those energies' mean size.", "method": "Plane-wave PAW DFT. rev-vdW-DF2 made the structures and vibrations, from starts that learned potentials proposed, and r²SCAN+rVV10, optB88-vdW and RPBE are single points on those structures. optB88-vdW is close kin to rev-vdW-DF2, so their agreement shows little, and RPBE has no dispersion, so it binds large fragments too weakly. A star marks what is adsorbed. Each fragment is alone in its cell on a clean face, where a film that grows is crowded and rough. Energies are electronic, with no zero-point energy unless they say so. The slab is Nb27Si60, with its lowest 45 atoms held, in a cell of 1.53 nm² by 25 Å, with a dipole correction. Its k-mesh is 2×2 shifted for structures and 3×3 shifted for energies, which are extrapolated from a Gaussian smearing of 0.2 eV. Each energy had a search for lower electronic states. rev-vdW-DF2's also tested for a magnet, and the other methods have spin only where it found one. Free molecules and solids were relaxed in rev-vdW-DF2 too, in cells and meshes of their own, and each method has one cutoff for them and the slab. Atoms count as bonded within 1.22 times the sum of their covalent radii plus 0.1 Å, and hollows of different stacking aren't told apart. Wavenumbers are with the slab held still, so by the reduced mass the stretch of a bond to one of its atoms is too low, by up to about half where that atom is much the lighter.", "search": "The learned potential PET-MAD relaxed 112 starts, which were made by docking it at random sites. It then tried 64 changes to the lowest. Another learned potential relaxed 144 more starts. DFT relaxed 5 of the proposed structures.", "known_errors": ["Against 9 binding energies of H, O and small molecules on Ru, Rh and Ir, derived from measurements, the mean absolute error was 0.33 eV (29% of the mean size) in rev-vdW-DF2, 0.49 (43%) in r²SCAN+rVV10, 0.33 (29%) in optB88-vdW and 0.29 (25%) in RPBE. In rev-vdW-DF2, all of them were too strong. RPBE's error is mostly that of NH₃ and two alkanes, which it binds too weakly or not at all. In rev-vdW-DF2, 7 differences between them of over 0.2 eV (0.61 on average) were 25% off, and 100% had the right sign. So rev-vdW-DF2 missed our pass mark (0.2 eV and 25%, with differences under 50% off and 85% right in sign). Trends between faces are barely tested. No measured case had a halogen, a precursor or a large ligand, or was on Mo or a compound.", "A random 75 early fragments were searched again, about three times as hard and from another seed. In rev-vdW-DF2 that found a state over 0.1 eV lower (3% of a mean formation energy) in 6 of them, by at most 0.8 eV. The larger ones among them had had about 50 to 65 starts on PET-MAD, where later ones have 112."], "first_starts_that_became_something_else_on_PET-MAD": {"CH3CCH* + H*": 1}, "formation_energy_eV": {"reaction": "3 CH4(g) → CH3CHCH* + 3.5 H2(g)", "rev-vdW-DF2": 1.94, "r²SCAN+rVV10": 2.2, "optB88-vdW": 1.92, "RPBE": 2.89, "range": "0.97 eV, 43% of their mean size (0.28 eV without RPBE)", "signs": "agree"}, "in_rev-vdW-DF2": {"bonded": "C to 1 Nb and 1 Si; C to 1 Nb", "bonds_to_the_slab_Å": {"C1–Si(s)": [1.85], "C1–Nb(s)": [2.46], "C3–Nb(s)": [2.72]}, "own_bonds_Å": {"C1–H2": 1.1, "C1–C3": 1.38, "C3–H4": 1.1, "C3–C5": 1.5, "C5–H6": 1.1, "C5–H7": 1.1, "C5–H8": 1.1}, "bader_charge_e": -0.83, "bader_charges_e": {"C1": -0.88, "H2": 0.04, "C3": -0.1, "H4": 0.02, "C5": 0.03, "H6": 0.01, "H7": 0.01, "H8": 0.02}, "work_function_eV": {"clean": 4.98, "with_it": 4.56}, "d_band_centre_of_the_bonded_atoms_when_clean_eV": 0.64, "largest_move_of_a_slab_atom_Å": 0.16, "wavenumbers_cm-1": "52 98 178 230 264 293 367 638 730 897 917 999 1046 1195 1246 1353 1413 1427 1481 2923 2984 2990 3004 3021", "poses_and_their_eV_above_it_on_the_structures_mesh": [["C to 1 Nb and 1 Si; C to 1 Nb", 0.0], ["C to 1 Nb and 1 Si; C to 1 Nb", 0.03], ["C to 1 Nb and 1 Si (×2); H to 1 Nb", 0.33], ["C to 2 Nb and 1 Si; H to 1 Nb; C to 1 Nb", 0.34]], "structure_Å": "C1 0.00 0.00 1.33; H2 0.57 -0.80 1.82; C3 0.25 1.28 1.77; H4 -0.43 2.09 1.46; C5 1.15 1.59 2.93; H6 1.62 2.59 2.85; H7 1.95 0.84 3.03; H8 0.56 1.59 3.86; Nb(s) 1.24 0.68 -0.68; Si(s) -1.18 -0.59 0.03"}, "run_times": ["a search for a fragment's poses with the learned potential PET-MAD (95 atoms): 426 s on 16 vCPUs (AMD EPYC).", "relaxations with a learned potential, and not DFT (95 atoms): 19 s on one shared H100.", "rev-vdW-DF2 relaxation of a slab, 6 runs (87 to 95 atoms): 33 to 209 s each on 16 vCPUs (AMD EPYC, Intel Xeon).", "rev-vdW-DF2 single point on a slab, with a search for lower electronic states, 3 runs (87 to 95 atoms): 16 to 389 s each on 16 vCPUs (AMD EPYC, Intel Xeon).", "r²SCAN+rVV10 single point on a slab, with a search for lower electronic states, 2 runs (87 to 95 atoms): 89 to 220 s each on 16 vCPUs (AMD EPYC, Intel Xeon).", "optB88-vdW single point on a slab, with a search for lower electronic states, 2 runs (87 to 95 atoms): 48 to 55 s each on 16 vCPUs (AMD EPYC).", "RPBE single point on a slab, with a search for lower electronic states, 2 runs (87 to 95 atoms): 24 to 45 s each on 16 vCPUs (AMD EPYC).", "rev-vdW-DF2 force constants of an adsorbate by finite differences in the DFT code, 2 runs (95 atoms): 446 to 1,125 s each on 16 vCPUs (Intel Xeon)."]}